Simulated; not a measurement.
{"formula": "ScPd3Zn2", "space_group": "Cmmm", "property": "relaxed structure and formation energy", "method": {"name": "r²SCAN", "program": "dft", "known_error": "On alloys and other crystals with few anions or none in our tests, it missed measured formation enthalpies by 0.05 eV per atom and volumes by 1.5% on average. Its competing phases and elements may have used any of our builds. Put on one zero, their energies agreed within 0.13 meV per atom in nine of ten, but about one magnetic run in fifty ended in another state."}, "notes": ["A learned potential took the relaxation's first steps, and DFT finished it. No distortion of lower symmetry was looked for, except any that an order of spins or orbitals brings, so the crystal may be unstable against one.", "The hull is built from a list of measured and predicted phases of these elements, in the same method. Most of those were relaxed by a learned potential and then loosely by DFT, which in a few left the potential's cell as it was.", "In our tests the cohesive energies of 22 transition metals missed by 0.4 eV per atom on average, and a compound carries its elements' errors in proportion.", "The states at the Fermi level are averaged over about 0.1 eV.", "A label such as Pd1 counts that element's sites, in the structure's order.", "The formation energy is relative to hcp Sc (ferromagnetic in r²SCAN, unlike the real metal; the moments lower that metal by about 40 meV per Sc atom), fcc Pd (ferromagnetic in r²SCAN, unlike the real metal; the moments lower that metal by about 10 meV per Pd atom) and hcp Zn.", "Our list of phases has no other structure of this formula, so none was compared."], "values": {"formation_energy_eV_per_atom": -0.724, "energy_above_hull_meV_per_atom": 15, "cohesive_energy_eV_per_atom": 3.94, "band_gap_eV": 0.0, "states_at_fermi_level_per_eV_per_atom": 0.26, "unenhanced_sommerfeld_coefficient_mJ_per_K2_per_mol_of_atoms": 0.62, "density_g_per_cm3": 9.11, "volume_Å3_per_atom": 15.04, "magnetic_order": "none", "dimensions_of_bonding": 3, "is_polar": false, "nearest_neighbours_Å": {"Pd–Zn": 2.66, "Sc–Pd": 2.73}, "neighbours": {"Sc": "8 Pd (4 at 2.73 and 4 at 2.74 Å) and 4 Zn at 2.91 Å [cuboctahedron]", "Pd1": "4 Sc at 2.73 Å, 4 Zn at 2.74 Å and 4 Pd at 2.92 Å [cuboctahedron]", "Pd2": "6 Zn (2 at 2.66 and 4 at 2.73 Å), 2 Sc at 2.74 Å and 4 Pd (2 at 2.83 and 2 at 2.92 Å) [cuboctahedron]", "Zn": "8 Pd (2 at 2.66, 4 at 2.73 and 2 at 2.74 Å), 2 Zn at 2.85 Å and 2 Sc at 2.91 Å [cuboctahedron]"}, "shortest_distances_of_other_pairs_Å": {"Sc–Sc": 3.61}, "lowest_mixture_of_other_formulas": [{"formula": "ScPd2Zn", "space_group": "I4/mmm", "share_of_atoms": 0.667, "formation_energy_eV_per_atom": -0.81, "structure_is_from": "OQMD"}, {"formula": "PdZn", "space_group": "P4/mmm", "share_of_atoms": 0.333, "formation_energy_eV_per_atom": -0.596, "structure_is_from": "the Materials Project"}], "energy_above_that_mixture_meV_per_atom": 15}, "structure": {"cell": {"a": 4.111, "b": 12.174, "c": 3.607}, "sites": [["Sc", "2a", 0, 0, 0], ["Pd", "2c", 0.5, 0, 0.5], ["Pd", "4j", 0, 0.1698, 0.5], ["Zn", "4i", 0, 0.3309, 0]], "relaxed_in": "r²SCAN", "before_relaxation": {"source": "a calculated one, made by putting other elements into a structure from the Materials Project or the Crystallography Open Database and relaxing it with the learned potential PET-OMat", "space_group": "Cmmm", "cell": {"a": 4.143, "b": 12.232, "c": 3.682}, "sites": [["Sc", "2a", 0, 0, 0], ["Pd", "2c", 0.5, 0, 0.5], ["Pd", "4j", 0, 0.1697, 0.5], ["Zn", "4i", 0, 0.3305, 0]]}}, "notes_on_the_results": {"notes": ["No lower state came from starting with parallel spins."]}, "run_times": {"relaxation_and_ground_state": ["r²SCAN single point, 5 runs (6 atoms): from 8 s (336 k-points, spin-polarised, light settings) to 26 s (972 k-points) on 4 vCPUs (Intel Xeon), summing to 67 s.", "r²SCAN relaxation, 2 runs (6 atoms): 19 s (378 k-points, 5 steps) and 29 s (972 k-points, 4 steps) on 4 vCPUs (Intel Xeon).", "r²SCAN single point with band energies (6 atoms, 480 k-points, bands at 375 k-points): 9 s on 16 vCPUs (AMD EPYC).", "Together these used 10 vCPU-minutes."]}}